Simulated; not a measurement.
{"material": "amorphous Si₈₆Zr₁₄ oxynitride with 66% N", "family": "silicate glasses and oxynitrides", "design": {"base": "Si", "second": "Zr", "second_percent": 14, "third": null, "third_percent": 0, "fourth": null, "fourth_percent": 0, "nitrogen": 66}, "nominal_atomic_percent": {"N": 39.64, "O": 20.42, "Si": 34.35, "Zr": 5.59}, "method": "One cell of this glass, which learned potentials quenched from the melt and DFT then relaxed. One cell's values scatter about the glass's. Springs kept the hot anions from pairing. So fast a quench leaves more disorder than a real glass has, and the composition may really crystallise or unmix. VASP then calculated the cells in r²SCAN+rVV10 at one k-point, without spin. A cell counts as relaxed if no force is over 0.15 eV/Å. A learned potential proposes how the ions follow a strain or a field, and directions in which it slides are pinned. That can leave one cell's modulus a fifth too high. The moduli are Voigt's averages, an upper bound. Neighbours are counted within 1.32 times the cation's usual distance to its three nearest anions, and their means are over the cations. The mean bond length averages each kind of bond's median. The formation energy is from the elements' crystals and molecules, whose runs had their own cutoff and k-meshes, with no correction. The electrons' responses are plain r²SCAN's. The spectrum is of independent electrons on a finer mesh, with the empty bands raised by HSE06's shift. Tauc's line is fitted where α is 30,000 to 200,000 per cm, and no gap is given where it ends well below the cells' lowest transitions. The index is at 633 nm, from ε∞ in a finite field, with that spectrum's dispersion.", "check_against_measurements": {"summary": "Against measurements on dense films and bulk glasses of oxides and oxynitrides, this method's mean error, and its root-mean-square error in a change, were: density 1% low and 5% (45 cases); Young's modulus 18% low and 21% (29 cases); index 1% high and 3% (34 cases); dielectric constant κ 3% low and 37% (76 cases); Tauc gap 13% low and 23% (31 cases, and 1 with no value). Over amorphous materials of all sorts, they were 1% high and 2% for 50 bond lengths, and 1% high and 13% for 53 coordination numbers. No formation energy or thermal conductivity was compared.", "properties": {"density": {"bar": "met", "least_change_taken_as_resolved": "12%"}, "Young's modulus": {"bar": "missed, with an error in a change of 21% (23% among films), against a bar of 11% and 64% for predicting no change", "least_change_taken_as_resolved": "26%"}, "refractive index": {"bar": "missed, with an error in a change of 4.1% among films, against a bar of 3.5% and 19% for predicting no change", "least_change_taken_as_resolved": "7%"}, "dielectric constant κ": {"bar": "missed, with an error in a change of 37% (45% among films), against a bar of 15% and 90% for predicting no change", "least_change_taken_as_resolved": "57%"}, "Tauc gap": {"bar": "missed, with an error in a change of 23%, against a bar of 9% and 39% for predicting no change", "least_change_taken_as_resolved": "26%"}, "mean bond length": {"bar": "missed, with an error in a change of 2.7% among films, against a bar of 2% and 22% for predicting no change", "least_change_taken_as_resolved": "4%"}, "mean coordination number": {"bar": "missed, with an error in a change of 13% (15% among films), against a bar of 10% and 69% for predicting no change", "least_change_taken_as_resolved": "17%"}}}, "atoms_in_the_cell": {"N": 40, "O": 20, "Si": 34, "Zr": 6}, "density_g_per_cm3": 3.43, "youngs_modulus_gpa": 192.387, "mean_coordination": 4.4, "mean_bond_length_angstrom": 1.825, "formation_energy_ev_per_atom": -1.692, "bulk_modulus_gpa": 145.52, "shear_modulus_gpa": 75.172, "failures": [], "structure_from_the_learned_potential": {"cubic_cell_side_angstrom": 10.512, "positions_angstrom": {"N": [[9.271, 4.997, 4.098], [9.858, 7.378, 7.178], [4.384, 8.924, 9.493], [1.295, 4.348, 10.19], [6.153, 7.444, 0.766], [5.559, 9.162, 5.005], [6.359, 1.38, 4.263], [0.569, 2.733, 7.929], [1.567, 5.579, 7.546], [5.008, 2.236, 6.482], [0.577, 10.437, 5.172], [3.08, 3.64, 7.667], [2.862, 3.218, 1.874], [3.075, 8.021, 3.725], [8.402, 0.648, 9.565], [9.592, 0.117, 7.263], [10.377, 8.909, 9.49], [6.183, 2.026, 9.353], [4.809, 3.674, 4.043], [8.574, 3.74, 10.391], [0.166, 1.883, 0.143], [3.203, 5.63, 5.278], [6.778, 0.354, 7.092], [7.907, 8.552, 8.223], [5.681, 2.143, 1.769], [8.625, 6.213, 1.918], [8.121, 3.162, 2.906], [4.265, 6.354, 7.985], [0.077, 4.154, 1.804], [7.401, 5.974, 7.492], [10.063, 9.068, 3.084], [0.747, 6.844, 5.031], [8.002, 0.452, 2.094], [9.465, 2.371, 5.538], [2.175, 10.335, 2.685], [8.265, 3.32, 7.984], [5.572, 6.455, 3.924], [8.286, 10.278, 4.853], [7.493, 8.338, 3.048], [1.932, 10.332, 10.188]], "O": [[3.972, 0.977, 0.131], [5.252, 4.886, 6.38], [3.46, 0.294, 5.213], [8.369, 8.763, 0.598], [4.142, 0.715, 8.182], [8.988, 6.246, 9.509], [0.23, 1.294, 2.865], [1.836, 0.171, 7.648], [9.827, 4.775, 6.561], [6.301, 4.793, 9.197], [1.743, 8.113, 1.161], [2.101, 7.856, 8.979], [4.273, 8.938, 1.656], [7.147, 3.67, 5.37], [7.762, 7.525, 5.353], [3.639, 6.561, 0.114], [2.901, 8.545, 6.274], [5.086, 4.692, 1.609], [2.286, 5.759, 2.627], [6.223, 10.296, 0.354]], "Si": [[9.689, 3.219, 7.043], [0.659, 10.347, 3.462], [9.588, 0.648, 5.641], [3.639, 7.336, 9.209], [8.115, 10.233, 7.996], [9.357, 7.732, 8.89], [8.09, 7.366, 6.948], [3.766, 9.213, 5.061], [7.983, 4.942, 8.928], [0.311, 6.048, 6.535], [3.201, 5.283, 7.01], [9.043, 4.598, 2.407], [6.424, 7.834, 4.327], [5.638, 1.434, 7.789], [7.674, 7.518, 1.49], [5.5, 1.435, 0.274], [4.521, 3.371, 2.354], [3.466, 10.406, 9.469], [7.105, 1.81, 2.735], [8.553, 3.52, 4.565], [2.237, 6.553, 4.224], [5.318, 8.847, 0.386], [7.965, 10.323, 0.523], [4.808, 5.234, 4.815], [1.736, 4.514, 1.526], [1.357, 8.706, 10.194], [8.527, 9.741, 3.238], [7.912, 2.438, 9.396], [5.809, 2.761, 5.108], [6.641, 0.057, 5.329], [5.793, 5.558, 7.818], [1.6, 4.056, 8.482], [10.299, 3.534, 0.211], [2.729, 8.864, 2.26]], "Zr": [[9.363, 7.01, 3.814], [4.583, 6.495, 1.862], [0.994, 9.075, 6.678], [0.267, 0.72, 9.025], [2.914, 1.702, 6.676], [1.699, 1.448, 1.454]]}}, "structure_relaxed_by_dft": {"cubic_cell_side_angstrom": 10.487, "positions_angstrom": {"N": [[9.246, 4.997, 4.084], [9.841, 7.342, 7.181], [4.269, 8.922, 9.413], [1.309, 4.322, 10.173], [6.092, 7.46, 0.718], [5.568, 9.145, 5.007], [6.359, 1.382, 4.235], [0.572, 2.686, 7.954], [1.577, 5.549, 7.529], [5.057, 2.262, 6.457], [0.636, 10.362, 5.233], [3.09, 3.619, 7.634], [2.846, 3.212, 1.882], [3.082, 8.006, 3.73], [8.383, 0.645, 9.539], [9.643, 0.066, 7.272], [10.316, 8.878, 9.503], [6.182, 2.05, 9.331], [4.825, 3.674, 4.015], [8.546, 3.74, 10.387], [0.138, 1.88, 0.199], [3.198, 5.606, 5.249], [6.842, 0.396, 7.048], [7.88, 8.528, 8.184], [5.618, 2.108, 1.736], [8.56, 6.206, 1.891], [8.086, 3.153, 2.894], [4.247, 6.356, 7.945], [0.064, 4.195, 1.795], [7.386, 5.948, 7.47], [10.069, 9.062, 3.087], [0.744, 6.846, 5.034], [7.958, 0.448, 2.058], [9.459, 2.342, 5.547], [2.199, 10.319, 2.725], [8.26, 3.307, 7.987], [5.569, 6.447, 3.887], [8.303, 10.252, 4.836], [7.486, 8.322, 3.024], [1.866, 10.276, 10.299]], "O": [[3.852, 1.055, 10.457], [5.237, 4.889, 6.357], [3.482, 0.304, 5.184], [8.3, 8.746, 0.56], [4.261, 0.7, 8.095], [8.954, 6.216, 9.505], [0.253, 1.303, 2.935], [2.066, 0.114, 7.889], [9.82, 4.741, 6.562], [6.269, 4.807, 9.194], [1.703, 8.046, 1.218], [2.022, 7.832, 8.966], [4.231, 8.931, 1.618], [7.169, 3.673, 5.367], [7.76, 7.495, 5.324], [3.593, 6.537, 0.088], [2.899, 8.545, 6.274], [5.064, 4.686, 1.587], [2.288, 5.754, 2.623], [6.141, 10.293, 0.3]], "Si": [[9.685, 3.188, 7.052], [0.698, 10.327, 3.512], [9.608, 0.621, 5.652], [3.578, 7.324, 9.162], [8.128, 10.202, 7.968], [9.306, 7.706, 8.895], [8.08, 7.335, 6.921], [3.774, 9.19, 5.043], [7.953, 4.93, 8.915], [0.319, 6.017, 6.524], [3.211, 5.256, 6.978], [8.984, 4.594, 2.39], [6.419, 7.822, 4.305], [5.706, 1.467, 7.758], [7.609, 7.507, 1.451], [5.386, 1.452, 0.213], [4.503, 3.361, 2.338], [3.278, 10.404, 9.258], [7.064, 1.804, 2.698], [8.569, 3.502, 4.553], [2.233, 6.541, 4.215], [5.226, 8.849, 0.311], [7.887, 10.302, 0.497], [4.807, 5.23, 4.785], [1.73, 4.506, 1.517], [1.307, 8.663, 10.238], [8.527, 9.738, 3.21], [7.893, 2.436, 9.4], [5.835, 2.774, 5.075], [6.659, 0.073, 5.308], [5.772, 5.559, 7.8], [1.613, 4.022, 8.466], [10.267, 3.539, 0.222], [2.711, 8.846, 2.267]], "Zr": [[9.338, 7.012, 3.762], [4.561, 6.49, 1.827], [1.0, 8.994, 6.757], [0.247, 0.702, 9.104], [3.033, 1.683, 6.662], [1.705, 1.432, 1.477]]}}, "run_times": ["melt and quench on the learned potential PET-MAD-S 1.6 (with VASP's single points, to correct its pressure), 6 runs (98 to 100 atoms): 4,795 to 6,872 s each on 4 vCPUs (AMD EPYC).", "r²SCAN+rVV10 relaxation in VASP, 6 runs (98 to 100 atoms): 210 to 753 s each on 16 vCPUs (AMD EPYC, Intel Xeon).", "r²SCAN response to a field in VASP, 4 runs (98 to 100 atoms): 608 to 1,506 s each on 16 vCPUs (AMD EPYC, Intel Xeon).", "r²SCAN+rVV10 force constants in VASP, 4 runs (98 to 100 atoms): 392 to 636 s each on 16 vCPUs (AMD EPYC, Intel Xeon).", "r²SCAN+rVV10 elastic constants in VASP, 6 runs (98 to 100 atoms): 436 to 1,231 s each on 16 vCPUs (AMD EPYC, Intel Xeon).", "HSE06 levels in VASP, 4 runs (98 to 100 atoms): 84 to 154 s each on 16 vCPUs (AMD EPYC, Intel Xeon).", "r²SCAN optical spectrum in VASP, 4 runs (98 to 100 atoms): 380 to 672 s each on 16 vCPUs (AMD EPYC, Intel Xeon)."]}